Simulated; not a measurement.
{"formula": "SrB2O4", "space_group": "Pbcn", "property": "point defect", "of": {"defect": "F on O's site", "site": ["O", "8d", 0.091, 0.2364, 0.5944]}, "method": {"name": "r²SCAN supercell at one k-point, searched from several starting structures in PBEsol, corrected for its size, and set against HSE06's band edges", "program": "VASP 6.6.1, with our DFT code for the band edges and the permittivity, and pydefect 0.10.1 for the correction"}, "notes": ["Charges from +1 to −1 were calculated, in a supercell of 112 atoms whose images lie 10.9 Å apart. There, at one mean-value k-point, away from Γ, VASP relaxed twelve defect structures with PBEsol, and then, with r²SCAN, the best at each charge that the defect held. A relaxation stops, often at its first step in the second functional, once it is predicted to gain under 4 meV more in the first or 8 meV in the second, and that gain is counted. One that runs out of steps may have up to 50 meV left. The size correction (after Kumagai and Oba) uses a static permittivity of 5.4 to 7.4 by axis. Of two sites it is on the one that is lowest at a charge of +1, by 1.37 eV in PBEsol. Its other charges were started only there, and on another site its levels may differ.", "The remaining notes are on the crystal's structure and ground state.", "A real form can lie above another if it is made at high pressure or temperature. DFT can also misrank two forms, as r²SCAN puts rutile above anatase, and hcp Co above bcc.", "The gap in r²SCAN is typically 20 to 30% too narrow, by our tests."], "caution": "Some of these results are doubtful; see the notes after them.", "structure": {"cell": {"a": 12.033, "b": 4.343, "c": 6.583}, "sites": [["Sr", "4c", 0, 0.2382, 0.25], ["B", "8d", 0.1943, 0.3305, 0.6262], ["O", "8d", 0.091, 0.2364, 0.5944], ["O", "8d", 0.2112, 0.3503, 0.1471]], "relaxed_in": "r²SCAN", "starting_structure": "a measured one from the Crystallography Open Database"}, "values": {"host_band_gap_eV": 6.83, "stable_charges": [1, -1], "transition_levels": [{"charges": "+1/-1", "above_valence_band_eV": 4.83, "below_conduction_band_eV": 2.0}], "formation_energy_with_fermi_level_at_valence_band_top_eV": {"+1": -2.51, "0": 2.63, "-1": 7.15}, "formation_energy_with_fermi_level_in_mid_gap_eV": 0.91, "growth_for_these_energies": {"favours_the_defect": "most", "chemical_potentials_from_elements_at_0_K_eV": {"F": -5.16, "O": -4.39}, "in_equilibrium_with": ["solid SrB₆ from the Materials Project", "solid Sr₃(BO₃)₂ from the Materials Project", "solid Sr₃B₆O₁₁F₂ from the Materials Project"]}, "capture_of_a_carrier": {"charge_before": -1, "captures": "hole", "zero_phonon_line_eV": 4.52, "relaxation_energy_eV": 2.61, "mean_phonon_energy_meV": 77, "huang_rhys_factor": null, "classical_barrier_to_nonradiative_capture_eV": 0.35, "emission_peak_if_radiative_eV": 1.9, "emission_width_at_300_K_eV": 1.11}}, "ground_state": {"method": "r²SCAN", "program": "our DFT code", "energy_above_hull_meV_per_atom": 7, "magnetic_order": "none"}, "notes_on_the_results": {"notes": ["Aligned by the mean electrostatic potential, HSE06's valence-band top lies 0.86 eV below r²SCAN's, and its conduction-band bottom 0.35 eV above r²SCAN's, whose gap is 5.62 eV with the supercell's settings. Unless it is said below, a deep level stays put while those edges move, so its depth changes by that edge's shift.", "The level (+1/−1) takes more than one electron at once (negative U), and there the charge 0 lies 0.31 eV higher.", "At a charge of +1, it has 1 B at 1.39 Å, where O had 1 B at 1.33 Å. At a charge of −1, it has 3 Sr at 2.37 to 2.47 Å, 1 B at 2.78 Å and 2 O at 2.79 to 2.87 Å, where O had 1 B at 1.33 Å, 1 O at 2.33 Å and 2 Sr at 2.52 to 2.55 Å, and lies 0.4 Å off the site, and one B atom has moved 1.4 Å away from the defect's site.", "At a charge of −1 the defect can capture a hole from the valence-band top, which frees 4.52 eV. The atoms then move, by 7.1 amu^½ Å in mass-weighted distance, and give 2.61 eV to phonons, so the emission peaks at 1.90 eV. Of that relaxation, 0.34 eV is the correction for the cell's size, mostly for the ions' polarisation beyond it. The motion and its forces are only those within the cell. By the forces that set off that motion, the phonons' mean energy is 77 meV, and so the Huang–Rhys factor is 34. That makes the band 1.06 eV wide at half its height in the cold, and 1.11 eV at 300 K. The two states' parabolas cross 0.35 eV up, which is the classical barrier to capture without light. Any error in HSE06's gap passes into these energies. This capture is at the level (0/−1), 4.52 eV above the valence-band top and 2.32 eV below the conduction-band bottom. That isn't among the levels above, since the state at a charge of 0 misses being stable by 0.31 eV where it comes nearest. In that state, with one unpaired electron and 64% of the atoms' spin on one B, it has 1 B at 1.51 Å, where O had 1 B at 1.33 Å. Stiff modes rule the phonons' mean energy, and far softer ones the atoms' motion, so that Huang–Rhys factor can't be trusted. The hole is taken from its band's edge, though by this method it first traps itself in this crystal, by 1.02 eV, which would lower the zero-phonon line by as much. In our tests in GaN, this method's emission peaks were 0.15 to 0.9 eV too low.", "F₂ and O₂ are taken as no richer than at 1000 K and 1 bar, and all else is at 0 K. With the Fermi level less than 2.51 eV above the valence-band top its energy is below zero, so it would form until it had pushed the Fermi level back.", "Only the nearest neighbours are listed, so longer bonds may be left out. HSE06 often makes so wide a gap too narrow, by a few tenths of an eV or, in the widest, by over 2 eV, so levels may lie further from one edge or both than is given, and one just inside the true gap may be missed. The edges' error also passes into the formation energies of charged states, and of those with a shallow or localised carrier.", "The remaining notes are on the crystal's structure and ground state.", "The crystal lies 7 meV per atom above another structure of this formula, one built by analogy with a form of SrB₂S₄, in space group P2_1/c."], "on_the_method": {"known_error": "Twenty donors' levels were 0.15 eV from measured ones on average, but the seven deeper than 0.1 eV were 0.4 off and the worst 1.4; formation energies were 0.5 eV off for Schottky and Frenkel pairs, nearly all in halides, and a like calculation of neutral oxygen vacancies was 0.8 eV off."}}, "run_times": {"this_property": ["Our DFT code, r²SCAN single point (28 atoms, 24 k-points): 12 s on 4 vCPUs (Intel Xeon 6975P-C).", "Our DFT code, HSE06 single point with band energies (28 atoms, 30 k-points, bands at 1 k-point): 88 s on 16 vCPUs (AMD EPYC).", "Our DFT code, r²SCAN single point with band energies (28 atoms, 64 k-points, bands at 4 k-points): 18 s on 4 vCPUs (AMD EPYC).", "Our DFT code, r²SCAN DFPT Γ-point phonons, permittivity and Born charges with their ground state (28 atoms, 24 k-points, further k-points of its own for the field's response): 5 s on one H100 GPU.", "pydefect, finite-size charge corrections, 13 runs: 2 to 3 s each on 4 vCPUs (AMD EPYC), summing to 31 s.", "Its runs, timed or not, include those on the perfect crystal, and any on an element, but not those behind its hull of competing phases."]}}